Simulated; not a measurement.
{"formula": "GeS", "space_group": "Pnma", "property": "effective masses", "method": {"name": "r²SCAN+rVV10 without spin–orbit coupling or phonons, as the bare bands' conductivity masses, averaged over each edge's carriers at 300 K", "program": "The DFT code and BoltzTraP2 26.3.1", "known_error": "In our tests against HSE06 with spin–orbit coupling, r²SCAN's mean masses were 8% off for the electrons of 12 semiconductors and 13% off for the holes of nine, which were mostly too light."}, "notes": ["The layers lie in the bc plane.", "A carrier's mass is the harmonic mean over directions.", "The distance to the next band is the least at one k-point, among the states within 0.1 eV of the edge.", "The remaining notes are on the crystal's structure and ground state.", "The gap in r²SCAN+rVV10 is typically 20 to 30% too narrow, by our tests."], "structure": {"cell": {"a": 10.574, "b": 3.604, "c": 4.424}, "sites": [["Ge", "4c", 0.1244, 0.25, 0.1302], ["S", "4c", 0.3476, 0.25, 0.9902]], "relaxed_in": "r²SCAN+rVV10", "starting_structure": "a measured one from the Crystallography Open Database"}, "values": {"electron_mass_mₑ": 0.34, "electron_masses_by_direction_mₑ": {"along a": 0.15, "along c": 0.76, "along b": 0.95}, "electron_mass_within_layers_mₑ": 0.85, "electron_density_of_states_mass_mₑ": 0.77, "effective_density_of_conduction_states_at_300_K_per_cm3": 1.7e+19, "conduction_bottom_at": "Γ", "distance_to_the_next_conduction_band_eV": 0.0, "hole_mass_mₑ": 1.0, "hole_masses_by_direction_mₑ": {"along a": 0.63, "along c": 1.4, "along b": 1.8}, "hole_mass_within_layers_mₑ": 1.6, "hole_density_of_states_mass_mₑ": 1.2, "effective_density_of_valence_states_at_300_K_per_cm3": 3.4e+19, "valence_top_at": "Γ", "distance_to_the_next_valence_band_eV": 0.56}, "measured": ["Measured: hole mass 1.59 m_e (orthorhombic layered, along b, 77 K, ARPES).", "Measured: hole mass 2.44 m_e (orthorhombic layered, along c, 77 K, ARPES)."], "ground_state": {"method": "r²SCAN+rVV10", "program": "dft", "energy_above_hull_meV_per_atom": 20, "magnetic_order": "none"}, "run_times": {"this_property": ["r²SCAN+rVV10 single point with band energies (8 atoms, 60 k-points, bands at 70 k-points): 9 s on 4 vCPUs (AMD EPYC).", "r²SCAN+rVV10 single point with band energies, 5 runs (8 atoms, 60 k-points): from 7 s (bands at 280 k-points) to 11 s (bands at 320 k-points) on 16 vCPUs, summing to 47 s.", "BoltzTraP2, band interpolation and Boltzmann transport (8 atoms, 6 bands, 825 irreducible k-points): 32 s on 4 vCPUs (AMD EPYC).", "Together these used 15 vCPU-minutes."]}}